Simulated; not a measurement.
{"formula": "Ca3Au7Si2", "space_group": "P2/m", "property": "orbital make-up of the electronic states", "method": {"name": "r²SCAN, with Löwdin's projections of the states", "program": "our DFT code", "known_error": "In our tests on 61 crystals, our DFT code and VASP agreed within 0.05 eV on a centre and 1 point on a share nine times in ten, but another choice of orbitals often changes a share by 10 to 60% of itself, and typically moves a centre by 0.1 eV, or by 0.3 for an early metal's d and 0.7 for a metal's p."}, "notes": ["Our DFT code projects the states on free atoms' orbitals, made orthogonal by Löwdin's method, and our own script averages over energy, so counts and shares are approximate.", "A shell's centre is the mean energy of the middle 80% of its filled states, over all its element's atoms, and its marks are the means around their 10% and 90% points. Its count includes its share of the bonds, so a formally empty shell has one too.", "Energies are from the Fermi level, and states are counted down to −12 eV, or −17 for Si 3p. A shell may have gaps between its marks, so its centre is a mean and needn't be a level. Weight in a distant band can pull a mark far out, and the centre too.", "Densities of states are of both spins, and are converged to about 5%, except beside narrow peaks and in dips. Those at the Fermi level are averaged over about 0.1 eV, so beside a steep edge they take in its tail.", "The empty d shell of Ca is projected on for the shares, and not for the counts.", "The d shell of Ca is wide enough to take in part of the neighbours' states, so its weight at the Fermi level can be too high.", "These states are calculated without spin–orbit coupling, which would split Au 5d."], "caution": "Some of these results are doubtful; see the notes after them.", "values": {"filled_shells": {"Au 5d": {"electrons_per_atom": 9.7, "centre_eV": -4.8, "lower_mark_eV": -6.3, "upper_mark_eV": -3.3}, "Si 3p": {"electrons_per_atom": 3.5, "centre_eV": -3.65, "lower_mark_eV": -6.9, "upper_mark_eV": -0.5}}, "states_at_the_fermi_level_per_eV_per_atom": 0.32, "mean_states_per_eV_per_atom_in_ranges_from_the_fermi_level": {"−1.5 to 0 eV": 0.34, "−0.3 to 0 eV": 0.35, "0 to 0.3 eV": 0.3, "0 to 1.5 eV": 0.35}, "shares_at_the_fermi_level_percent": {"Si 3p": 24, "Ca 3d": 21, "Au 5d": 13, "the rest": 42}, "states_at_the_fermi_level_per_eV_per_atom_of_its_element": {"Ca 3d": 0.26, "Au 5d": 0.073, "Si 3p": 0.45}}, "structure": {"cell": {"a": 4.706, "b": 4.365, "c": 12.446, "beta": 96.54}, "sites": [["Ca", "1a", 0, 0, 0], ["Ca", "2n", 0.294, 0.5, 0.6377], ["Au", "1e", 0.5, 0.5, 0], ["Au", "2m", 0.2407, 0, 0.4397], ["Au", "2m", 0.4282, 0, 0.8281], ["Au", "2n", 0.1909, 0.5, 0.1848], ["Si", "2m", 0.066, 0, 0.25]], "relaxed_in": "r²SCAN", "starting_structure": "a calculated one from the Alexandria database"}, "ground_state": {"method": "r²SCAN", "program": "our DFT code", "energy_above_hull_meV_per_atom": 34, "magnetic_order": "none"}, "notes_on_the_results": {"notes": ["Within 1.5 eV of the Fermi level the density of states, per eV and atom and averaged over about 0.1 eV, is highest (0.40) at +1.30 eV. Within 1.5 eV of the Fermi level it is lowest (0.29) at −1.35 eV.", "The rest of the states lies in shells that aren't named, such as most elements' outer s, or in no orbital, as between the atoms. At the Fermi level it is so large that the named shells are a poor description. Most metals' empty p shells aren't projected on, so their neighbours' counts and shares take in part of that weight."]}, "run_times": {"this_property": ["Our DFT code, r²SCAN single point with density of states, 2 runs (12 atoms, 192 k-points, 1,260-point k-mesh for the density of states): 50 to 51 s each on 16 vCPUs (AMD EPYC).", "Of these, the runs added for the analysis of the shells (methods run: r²SCAN) used 13 vCPU-minutes.", "Of these, the runs added for the analysis of the Fermi level (methods run: r²SCAN) used 14 vCPU-minutes.", "A calculation may also rest on runs that weren't added for it."]}}